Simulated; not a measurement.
{"formula": "Tl2ZnSiTe4", "space_group": "I-42m", "property": "orbital make-up of the electronic states", "method": {"name": "r²SCAN+rVV10, with Löwdin's projections of the states", "program": "our DFT code", "known_error": "In our tests on 61 crystals, our DFT code and VASP agreed within 0.05 eV on a centre and 1 point on a share nine times in ten, but another choice of orbitals often changes a share by 10 to 60% of itself, and typically moves a centre by 0.1 eV, or by 0.3 for an early metal's d and 0.7 for a metal's p."}, "notes": ["Our DFT code projects the states on free atoms' orbitals, made orthogonal by Löwdin's method, and our own script averages over energy, so counts and shares are approximate.", "A shell's centre is the mean energy of the middle 80% of its filled states, over all its element's atoms, and its marks are the means around their 10% and 90% points. Its count includes its share of the bonds, so a formally empty shell has one too.", "In our tests against measurement (in arXiv:1505.05245 and arXiv:2007.11150), r²SCAN put the d states of Zn and Cd 1.6 to 3.2 eV too high.", "Energies are from the valence-band top, and states are counted down to −17 eV. A shell may have gaps between its marks, so its centre is a mean and needn't be a level. Weight in a distant band can pull a mark far out, and the centre too.", "The shares of the highest filled and the lowest empty state are means over any states that are degenerate with them. Those within 0.3 eV can differ, since a flatter band nearby can outweigh that state.", "The rest of the states lies in shells that aren't named, such as most elements' outer s, or in no orbital, as between the atoms. Most metals' empty p shells aren't projected on, so their neighbours' counts and shares take in part of that weight.", "These states are calculated without spin–orbit coupling, which would split Te 5p and Tl 6p, and could mix or swap the make-up of the band edges.", "The remaining notes are on the crystal's structure and ground state.", "The ground state's two gaps alone don't show whether spin–orbit coupling has inverted the bands.", "Without spin–orbit coupling, a narrow gap in r²SCAN+rVV10 of a compound of Sb, Te, Hg or Tl can be too wide as well as too narrow.", "With spin–orbit coupling a gap in r²SCAN+rVV10 is usually too narrow, unless the bands are inverted, so it needn't be nearer the real one than the gap without."], "values": {"filled_shells": {"Tl 6s": {"electrons_per_atom": 1.8, "centre_eV": -4.85, "lower_mark_eV": -6.8, "upper_mark_eV": -1.2}, "Tl 6p": {"electrons_per_atom": 1.2, "centre_eV": null, "lower_mark_eV": null, "upper_mark_eV": -1.2}, "Zn 3d": {"electrons_per_atom": 10.0, "centre_eV": -6.83, "lower_mark_eV": -7.0, "upper_mark_eV": -6.6}, "Si 3p": {"electrons_per_atom": 2.5, "centre_eV": null, "lower_mark_eV": null, "upper_mark_eV": -2.1}, "Te 5s": {"electrons_per_atom": 1.8, "centre_eV": -10.73, "lower_mark_eV": -12.2, "upper_mark_eV": -5.9}, "Te 5p": {"electrons_per_atom": 4.4, "centre_eV": -2.18, "lower_mark_eV": -5.4, "upper_mark_eV": -0.6}}, "shares_within_0.3_eV_of_the_valence_band_top_percent": {"Te 5p": 74, "Tl 6s": 22, "Tl 6p": 1, "the rest": 2}, "shares_within_0.3_eV_of_the_conduction_band_bottom_percent": {"Tl 6p": 63, "Te 5p": 14, "Te 5s": 10, "Si 3p": 3, "the rest": 9}, "shares_of_the_highest_filled_state_percent": {"Te 5p": 71, "Tl 6s": 27, "the rest": 2}, "shares_of_the_lowest_empty_state_percent": {"Tl 6p": 77, "Te 5s": 15, "Si 3p": 5, "Te 5p": 1, "the rest": 2}}, "structure": {"cell": {"a": 8.449, "c": 6.776}, "sites": [["Tl", "4c", 0, 0.5, 0], ["Zn", "2a", 0, 0, 0], ["Si", "2b", 0, 0, 0.5], ["Te", "8i", 0.1658, 0.1658, 0.2654]], "relaxed_in": "r²SCAN+rVV10", "starting_structure": "a calculated one, made by putting other elements into a structure from the Materials Project or the Crystallography Open Database and relaxing it with the learned potential PET-OMat"}, "ground_state": {"method": "r²SCAN+rVV10", "program": "our DFT code", "energy_above_hull_meV_per_atom": 0, "magnetic_order": "none"}, "notes_on_the_results": {"notes": ["Part of Tl 6p lies far down, among the s bands, which pull its lower mark down to −11.3 eV, and can pull its centre too, which comes out at −4.22 eV, so neither is given as a value.", "Part of Si 3p lies far down, among the s bands, which pull its lower mark down to −11.1 eV, and can pull its centre too, which comes out at −4.87 eV, so neither is given as a value."]}, "run_times": {"this_property": ["Our DFT code, r²SCAN+rVV10 single point with density of states (8 atoms, 6×6×6 k-mesh, 11×11×11 k-mesh for the density of states): 19 s on 16 vCPUs (AMD EPYC)."]}}